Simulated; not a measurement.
{"material": "amorphous SiO₂/largely crystalline HfO₂ with an oxide layer of Gd, at 3.6×10¹⁴ cations/cm²", "family": "thinner and thicker dipole layers between amorphous silica and largely crystalline hafnia", "design": {"dopant": "Gd", "codopant": null, "share": 50, "cations": 4}, "added_cations_1e14_per_cm2": {"Gd": 3.63}, "method": "Learned potentials made this structure. NEP89 quenched the two films, and PET-MAD relaxed them, and then, with every mass set to 25 u, melted the middle of the stack at 5000 K, held it at 3200 K for 4.5 ps, cooled it to 1400 K in 9 ps and then to 100 K, and relaxed it. r²SCAN in VASP at 420 eV (PAW, Γ point, dipole correction) then relaxed it for up to 12 steps, towards 0.12 eV/Å. Atoms tagged 0 stayed where the potentials put them, and those tagged 2 moved as one body. A threshold shift is the vacuum step of a blank, which is the same stack with a layer of HfO₂, less this stack's. The learned potential is poor for open 4f shells, so it melted Y in place of Gd, and only the DFT relaxation tells the two apart. There Gd is trivalent, with its 4f electrons held in the core, so their levels are left out of the gap. Our DFT code has no PAW file of Eu, Gd or Yb with 4f in the core, so VASP calculated these cells. The undoped ones are our DFT code's. The blank's layer has as many cations as this one. What HSE06 adds to the blank is taken from a blank with eight. No cell was tested for whether bonds still join the silica to the hafnia.", "check_against_measurements": "At this dose the method failed its check. With La, Al and Y, mean shifts from the blank were 0.165 V off, where predicting no shift gives 0.166, though the three came out in the measured order. From the stack with no layer, which wasn't the check's zero, they were 0.05 V off. The measured values were interpolated or scaled from other doses, and the other elements and quantities are unchecked at this one. Measured with Gd alone, in other stacks: about −0.35 V from a cap of unknown dose, though +0.11 V without the gate's silicon overlayer (Caraveo-Frescas et al., Applied Physics Letters, 2012).", "limits": "There is no silicon channel, gate metal or fixed charge, and the layer was put at the interface by hand. The potentials have no explicit long-range electrostatics. PET-MAD's energies favour large dipoles more than r²SCAN's do, so it probably exaggerates differences between layers. The slab's free faces can set its gap. The melt's height is fixed by an assumed volume for each oxide, which the added thickness mostly repeats.", "note": "This is one small glass. Its step scatters from glass to glass by 0.6 to 1.2 V, depending on the layer, so only the mean of many is a prediction. A state's shares are of its weight inside VASP's PAW spheres, and another division would give other shares.", "zero_of_the_shifts": "The blank only adds HfO₂ to HfO₂, which should shift nothing, yet its vacuum step lies 0.21 ± 0.05 V from that of the stack with no layer, for an unknown cause. So the zero of these shifts is unsure by about that much, and those from the blank were mostly more negative than the measured ones.", "threshold_shift_of_all_cells_V": {"mean": -0.266, "standard_error": 0.08, "cells": 127, "mean_from_the_stack_with_no_layer": -0.051}, "r2SCAN": {"vacuum_step_hafnia_less_silica_eV": -0.61, "slab_gap_eV": 3.755, "highest_filled_state_shares": {"O": 0.97, "Si": 0.01, "Hf": 0.01, "Gd": 0.01}, "lowest_empty_state_shares": {"O": 0.25, "Si": 0.13, "Hf": 0.0, "Gd": 0.61}, "threshold_shift_V": -1.272, "largest_force_left_eV_per_angstrom": 0.143, "dopants": {"Gd": {"effective_coordination_number": 4.7, "oxygen_bond_angstrom": 2.254, "share_of_its_oxygens_on_Si": 0.79, "share_of_its_oxygens_on_Hf": 0.42}}, "Si_O_Si_bridges": 41, "oxygens_on_one_Si": 14, "O_O_bonds": 0}, "structure_from_the_learned_potentials": {"cell_angstrom": [10.5, 10.5, 28.0], "elements": "O O Si O O O O Si O O O Si O O O Si O Si Si O O O O O O O Si O Si Si O O O Si O O Si O Si O Si O O O O Si O O Si O Si O O O O Si O O Si O O Si Si O O Si Si O Si Si O O O Hf O Hf O Hf Hf Hf Hf Hf O O O O O Hf O O O O O O O Hf O Hf O Hf O Hf O O Hf O Hf O Hf O O O Hf O O O O Hf O O O O O Hf O Hf Hf O O O Hf O Hf O O O O Hf O Hf O O O O O O Gd Gd Gd O O Gd O O", "tags": "0111011001111001111101001101100101010000011001100000110001111011000011011112221212222212111212112221222111221211112221221212112112111111222221211111111111", "positions_angstrom": [[8.967, 6.445, 8.297], [5.637, 6.967, 16.914], [0.576, 3.454, 13.571], [4.893, 7.074, 9.549], [9.405, 0.626, 8.183], [9.114, 6.875, 13.089], [9.413, 5.321, 10.55], [9.169, 3.607, 6.428], [5.308, 5.463, 5.47], [5.44, 3.634, 13.15], [6.26, 5.796, 14.63], [5.029, 6.169, 15.522], [3.342, 9.405, 9.94], [7.286, 8.563, 8.061], [1.901, 3.538, 7.71], [0.387, 2.113, 10.877], [8.043, 7.721, 15.456], [1.99, 4.266, 9.123], [10.356, 10.116, 9.158], [1.029, 9.1, 8.744], [4.008, 9.13, 7.55], [3.503, 4.858, 9.37], [6.119, 5.39, 7.902], [0.86, 5.498, 8.971], [1.431, 3.192, 10.198], [8.217, 1.896, 12.841], [3.455, 10.267, 8.546], [9.346, 2.459, 10.518], [4.093, 9.356, 11.471], [6.698, 5.622, 6.35], [3.082, 10.198, 5.388], [0.519, 0.578, 10.325], [2.336, 0.606, 7.722], [9.282, 7.954, 14.411], [7.866, 4.524, 6.003], [0.678, 2.222, 12.47], [9.377, 0.523, 6.556], [7.292, 7.122, 5.995], [1.704, 3.716, 6.108], [3.676, 7.601, 5.254], [1.979, 0.696, 6.127], [4.591, 0.401, 11.644], [5.616, 5.64, 11.41], [3.804, 6.419, 7.434], [4.608, 0.813, 9.068], [5.637, 4.007, 11.642], [6.874, 1.293, 10.544], [8.884, 2.026, 6.104], [8.414, 7.812, 8.972], [9.402, 3.874, 8.014], [4.685, 5.792, 8.625], [0.396, 0.261, 5.979], [0.872, 6.484, 11.814], [1.817, 4.392, 13.788], [2.661, 4.949, 5.545], [9.754, 5.168, 8.918], [0.123, 4.007, 5.746], [9.821, 4.445, 12.996], [7.944, 2.27, 11.316], [5.451, 8.427, 11.58], [7.467, 7.27, 10.242], [7.172, 8.71, 6.427], [9.938, 5.836, 12.062], [4.87, 2.952, 10.641], [8.358, 9.813, 6.058], [4.127, 9.036, 5.933], [3.829, 6.07, 5.852], [2.122, 2.226, 5.551], [5.961, 7.113, 10.781], [5.236, 1.362, 10.474], [5.762, 9.239, 5.761], [9.316, 8.938, 9.708], [9.123, 4.258, 17.116], [7.425, 2.958, 17.266], [1.542, 4.719, 16.879], [3.913, 9.37, 21.211], [0.411, 5.489, 22.691], [2.16, 1.534, 22.314], [3.906, 8.341, 17.333], [7.408, 4.126, 21.221], [5.74, 5.73, 18.641], [2.161, 6.786, 22.319], [9.151, 5.536, 20.739], [7.413, 7.934, 22.746], [9.149, 0.285, 20.728], [0.411, 7.932, 22.741], [3.921, 9.629, 19.021], [0.41, 4.123, 21.216], [3.963, 6.9, 18.78], [2.276, 2.137, 16.998], [7.408, 9.573, 19.027], [5.664, 8.256, 20.93], [5.564, 1.855, 17.006], [2.16, 5.535, 20.735], [2.212, 9.709, 17.058], [0.544, 8.472, 17.245], [7.408, 2.681, 22.743], [7.41, 9.372, 21.211], [9.157, 3.01, 20.927], [9.167, 5.51, 18.673], [9.16, 8.256, 20.927], [0.409, 9.371, 21.212], [7.405, 0.239, 22.685], [3.944, 1.688, 18.865], [7.346, 8.378, 17.19], [0.45, 9.621, 19.039], [9.156, 1.535, 22.313], [5.659, 3.009, 20.929], [2.223, 0.634, 18.575], [5.662, 5.538, 20.737], [7.446, 4.363, 19.165], [3.957, 7.389, 15.21], [0.382, 3.017, 17.138], [0.086, 2.725, 14.954], [3.912, 0.236, 22.684], [2.162, 3.006, 20.924], [0.411, 2.679, 22.736], [9.191, 0.398, 18.595], [5.658, 0.286, 20.725], [3.911, 7.93, 22.741], [5.657, 9.543, 17.056], [2.161, 8.256, 20.927], [7.578, 6.837, 18.483], [5.662, 6.785, 22.324], [5.889, 4.32, 17.274], [4.052, 3.173, 17.256], [5.658, 1.532, 22.314], [3.96, 4.954, 15.897], [3.784, 4.388, 18.915], [0.402, 0.238, 22.684], [5.641, 0.494, 18.572], [0.43, 4.358, 19.101], [2.074, 5.735, 18.56], [9.234, 1.595, 16.909], [0.164, 7.561, 15.31], [7.44, 1.566, 18.756], [7.407, 5.489, 22.701], [9.159, 6.786, 22.323], [3.907, 2.678, 22.743], [3.911, 4.122, 21.218], [2.158, 0.283, 20.731], [2.177, 7.198, 17.103], [3.91, 5.488, 22.693], [0.148, 6.904, 18.474], [2.866, 8.622, 12.167], [0.429, 1.649, 18.718], [1.76, 7.839, 10.429], [9.018, 1.082, 14.661], [7.397, 4.182, 13.856], [7.541, 2.685, 15.314], [9.187, 9.411, 17.128], [2.083, 6.063, 15.084], [7.264, 3.767, 11.355], [9.332, 9.518, 14.045]]}, "structure_after_r2SCAN": {"cell_angstrom": [10.5, 10.5, 28.0], "elements": "O O Si O O O O Si O O O Si O O O Si O Si Si O O O O O O O Si O Si Si O O O Si O O Si O Si O Si O O O O Si O O Si O Si O O O O Si O O Si O O Si Si O O Si Si O Si Si O O O Hf O Hf O Hf Hf Hf Hf Hf O O O O O Hf O O O O O O O Hf O Hf O Hf O Hf O O Hf O Hf O Hf O O O Hf O O O O Hf O O O O O Hf O Hf Hf O O O Hf O Hf O O O O Hf O Hf O O O O O O Gd Gd Gd O O Gd O O", "tags": "0111011001111001111101001101100101010000011001100000110001111011000011011112221212222212111212112221222111221211112221221212112112111111222221211111111111", "positions_angstrom": [[8.967, 6.445, 8.297], [5.804, 6.68, 16.775], [0.756, 3.226, 13.465], [4.908, 7.058, 9.561], [9.405, 0.626, 8.183], [9.192, 6.634, 13.025], [9.426, 5.235, 10.536], [9.169, 3.607, 6.428], [5.308, 5.463, 5.47], [5.579, 3.48, 13.105], [6.42, 5.656, 14.444], [5.19, 5.94, 15.363], [3.336, 9.39, 9.932], [7.286, 8.563, 8.061], [1.901, 3.538, 7.71], [0.445, 2.015, 10.788], [8.218, 7.453, 15.354], [1.996, 4.268, 9.123], [10.384, 10.076, 9.068], [1.026, 9.06, 8.586], [4.008, 9.13, 7.55], [3.514, 4.84, 9.354], [6.119, 5.39, 7.902], [0.86, 5.498, 8.971], [1.452, 3.161, 10.177], [8.31, 1.74, 12.699], [3.455, 10.267, 8.546], [9.41, 2.363, 10.415], [4.096, 9.341, 11.467], [6.698, 5.622, 6.35], [3.082, 10.198, 5.388], [0.609, 0.489, 10.227], [2.336, 0.606, 7.722], [9.432, 7.714, 14.305], [7.866, 4.524, 6.003], [0.75, 1.984, 12.376], [9.377, 0.523, 6.556], [7.292, 7.122, 5.995], [1.704, 3.716, 6.108], [3.676, 7.601, 5.254], [1.979, 0.696, 6.127], [4.636, 0.373, 11.625], [5.667, 5.572, 11.386], [3.804, 6.419, 7.434], [4.608, 0.813, 9.068], [5.719, 3.944, 11.612], [6.902, 1.232, 10.432], [8.884, 2.026, 6.104], [8.414, 7.812, 8.972], [9.402, 3.874, 8.014], [4.685, 5.792, 8.625], [0.396, 0.261, 5.979], [0.976, 6.326, 11.789], [2.049, 4.108, 13.58], [2.661, 4.949, 5.545], [9.754, 5.168, 8.918], [0.123, 4.007, 5.746], [10.01, 4.242, 12.917], [8.002, 2.174, 11.199], [5.417, 8.367, 11.607], [7.475, 7.276, 10.249], [7.172, 8.71, 6.427], [10.05, 5.651, 12.02], [4.909, 2.926, 10.609], [8.358, 9.813, 6.058], [4.127, 9.036, 5.933], [3.829, 6.07, 5.852], [2.122, 2.226, 5.551], [5.971, 7.073, 10.797], [5.266, 1.338, 10.454], [5.762, 9.239, 5.761], [9.372, 8.903, 9.688], [9.301, 3.972, 16.931], [7.612, 2.643, 17.137], [1.733, 4.421, 16.7], [4.097, 9.019, 21.004], [0.595, 5.138, 22.484], [2.344, 1.183, 22.108], [4.065, 8.037, 17.173], [7.592, 3.775, 21.014], [5.898, 5.396, 18.448], [2.345, 6.435, 22.112], [9.335, 5.185, 20.533], [7.597, 7.583, 22.539], [9.333, -0.065, 20.521], [0.595, 7.581, 22.535], [4.094, 9.305, 18.843], [0.594, 3.772, 21.01], [4.134, 6.562, 18.594], [2.451, 1.846, 16.853], [7.579, 9.235, 18.856], [5.848, 7.905, 20.724], [5.763, 1.542, 16.853], [2.344, 5.184, 20.529], [2.374, 9.409, 16.89], [0.713, 8.171, 17.1], [7.592, 2.33, 22.537], [7.594, 9.021, 21.004], [9.341, 2.659, 20.721], [9.334, 5.201, 18.489], [9.344, 7.905, 20.72], [0.594, 9.02, 21.006], [7.589, -0.112, 22.479], [4.13, 1.359, 18.668], [7.507, 8.073, 17.07], [0.634, 9.292, 18.862], [9.34, 1.184, 22.107], [5.843, 2.658, 20.723], [2.4, 0.317, 18.397], [5.846, 5.187, 20.531], [7.634, 4.012, 18.962], [4.11, 7.16, 15.071], [0.568, 2.736, 17.018], [0.273, 2.514, 14.85], [4.096, -0.115, 22.477], [2.346, 2.656, 20.718], [0.595, 2.328, 22.53], [9.376, 0.09, 18.421], [5.842, -0.064, 20.519], [4.095, 7.58, 22.535], [5.827, 9.232, 16.896], [2.345, 7.905, 20.72], [7.748, 6.49, 18.302], [5.846, 6.434, 22.117], [6.069, 4.0, 17.082], [4.244, 2.843, 17.088], [5.842, 1.181, 22.107], [4.144, 4.714, 15.748], [3.977, 4.054, 18.723], [0.586, -0.112, 22.477], [5.82, 0.167, 18.395], [0.604, 4.016, 18.896], [2.251, 5.42, 18.37], [9.415, 1.328, 16.77], [0.328, 7.318, 15.164], [7.62, 1.218, 18.592], [7.591, 5.138, 22.495], [9.343, 6.436, 22.116], [4.091, 2.328, 22.537], [4.095, 3.772, 21.011], [2.342, -0.067, 20.524], [2.339, 6.916, 16.966], [4.094, 5.138, 22.486], [0.312, 6.566, 18.284], [2.824, 8.68, 12.171], [0.612, 1.312, 18.554], [1.649, 7.915, 10.471], [9.194, 0.84, 14.487], [7.594, 3.997, 13.787], [7.697, 2.406, 15.185], [9.358, 9.112, 16.984], [2.244, 5.806, 14.905], [7.336, 3.676, 11.267], [9.494, 9.25, 13.845]]}, "run_times": ["melt and quench of 2 cells with the learned potential PET-MAD, 64 runs (154 atoms): 1,945 to 4,539 s each on 4 vCPUs (AMD EPYC, Intel Xeon).", "r²SCAN relaxation in VASP, 128 runs (154 atoms): 628 to 22,147 s each on 16 vCPUs (AMD EPYC, Intel Xeon).", "HSE06 single point in VASP, 4 runs (154 atoms): 990 to 1,889 s each on 16 vCPUs (AMD EPYC)."]}